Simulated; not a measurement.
{"film": "amorphous InGaZnO₄ (cooled at 3 K/ps)", "defect": "a doubly ionised oxygen vacancy", "series": "Oxygen vacancies in whole cells of amorphous In–Ga–Zn oxides, from film to film", "method": "Plane-wave PAW DFT in our DFT code, at the one k-point (¼, ¼, ¼) and at the film's own fixed lattice. r²SCAN found the structures, with the middle of a smooth cutoff at 330 eV in the searches and then at 540 eV. HSE06, DD-PBE0 and HISS are single points at those structures, at 510 eV. DD-PBE0 has 1/ε∞ = 0.275 of exact exchange, by the film's calculated ε∞, and HISS is a double range-separated hybrid. An even number of electrons was relaxed without spin, and then tested for a lower magnetic state in r²SCAN, but not in the hybrids. \"HSE06, relaxed\" has each structure converged again in HSE06. The search alone was at the k-point (½, ½, ½). A site is named by the metals about its O in the perfect film. A vacancy's site is the O's place that is left over when all O are matched to those by the least movement. The vacancy was relaxed at every O, and again with each near O halfway into it. Further starts came from a learned potential, which relaxed nine hard shakes at every O, and annealed the 16 lowest sites for 16 ps at up to 900 K. The neutral vacancy was relaxed at every O and about the lowest ionised forms, with metals drawn together, but had no anneal of its own, which may raise the level. A neutral form counts only if it keeps its electrons, though one that gives them to the conduction band may lie lower. A minimum or a hop wasn't kept if its atoms that move over 0.5 Å (16 or more, for a neutral form) form a chain across the cell, and so join their own images. A glass can relax for good when it's disturbed. So at low or limiting minima the defect was undone and the film relaxed, and any gain of over 0.05 eV was added back there, and at each minimum that is nearer to that film than to the first. That test can miss a gain, so a low site may still owe some of its depth to one. It can also find a gain that a form hadn't taken, which puts that form too high. A vacancy's O was put back in its own place and in other holes, 24 of them for the lowest sites. A minimum's chain across the cell was counted from the first film. But once the search had ended, up to two refused minima of charge +2 were tested further, if they lay over 0.05 eV under the lowest and had no chain as counted from a film that had relaxed for good. Each was kept if it stayed that low after more tests for a gain, and also after allowing for its change against plain vacancies in a cell four times as large. A gain that those tests found was also added back at any kept minimum that is nearer to its film than to every earlier one. The table's energies are r²SCAN single points at 540 eV on the search's structures. An O's lowest minimum may also be one that the search for hops came upon, and the low sites were searched hardest. The cell's lowest were relaxed again at 540 eV. A linear fit of ours, of the hybrids' energies to interatomic distances, then picked any further minima of charge +2 that a hybrid might put under the lowest, and up to three of those were converged too. One was passed over if it lay in another relaxed film, or if its own or a neighbour's undoing showed a gain in r²SCAN, or by that fit one of over half its depth in a hybrid. No value is the fit's. A formation energy has the Fermi level at the same method's conduction edge, with the atoms at rest, counts O from ½O₂ and H from ½H₂, and has Kumagai and Oba's correction for a charge's images, as the mean over the cell's converged structures at that charge. The level is the Fermi level at which the lowest forms that were found at the two charges tie, wherever they lie in the cell. It's counted from that edge, so one in the gap is negative. Lengths, charges and harmonic wavenumbers are r²SCAN's. In, Ga and Zn count as bonded to O within 2.65, 2.35 and 2.5 Å, and to H within 2.45, 2.2 and 2.25. A bond to O is broken or made if it passes that by 0.15 Å on both sides.", "film's_making": "The film is modelled by 8 cubic, periodic and stoichiometric cells of 168 atoms, with no surface and no hydrogen of their own. A learned potential cooled each from a melt, at 3 K/ps from 1,900 to 700 K, at no pressure. r²SCAN relaxed the cells to zero pressure, though a cube keeps a shear stress of about 1 GPa, and aged them: it put a vacancy (neutral, and +2) or a proton at each O, or a hydride beside each metal atom, relaxed, undid that and relaxed again, and kept any form that was over 0.04 eV lower with no O–O or metal–metal bond. A wider search can still find lower ones. A sputtered or ALD film isn't made so, and its structure may differ.", "known_errors": "In six cells of different compositions, r²SCAN's search for the ionised vacancy went on with more starts at every O, about 65% more hops and a longer anneal at 1,000 K, which lowered the lowest site in two, by 0.05 and 0.15 eV (2 and 10% of the long-range barrier). None of those cells was of lowered density. A minimum that is nearer to several relaxed films than to the first takes the greatest of their gains, which may be too much. At the search's own sites every method takes r²SCAN's gain, which the lowest has in about a third of the cells. Some of a site's depth in a hybrid may be a gain of the film's that r²SCAN lacks. The remaining tests were of defects at single sites in such films. Forms in five compositions were relaxed again in cells eight times as large, in r²SCAN at the lower cutoff and with no new search. Some bare vacancies then gave their electrons to the band, and fell by 0.4 to 1.5 eV (30% of r²SCAN's gap or more), so the small cell can hold forms that a film wouldn't. They were all three neutral ones whose filled level lay within 0.3 eV of the conduction edge, three of 13 from there to 0.7, and seven of nine at +1 within 0.6, but none of 13 deeper forms. With electrons kept at the defect, 39 levels moved by 0.05 eV (root mean square; 4% of that gap), and 81 formation energies by 0.06, but 20 others, in which more than five atoms move over 0.5 Å, by 0.18 (15%). At the same structures, 16 r²SCAN levels differed in VASP by 0.04 eV, and 40 formation energies by 0.07 (root mean squares; 3 and 5% of the gap). From each method's conduction edge, 29 levels lay on average 0.57 eV higher in r²SCAN than in the RPA with G₀W₀'s edge, and 0.40 higher in HSE06 (19 and 14% of G₀W₀'s gap). DD-PBE0's and HISS's differed from the RPA's by 2 and 5% of it (root mean squares), though their gaps are 17% wider.", "lab_check": "We found no measured thermodynamic level or formation energy of this defect in an amorphous film, so those and their trends with composition are unchecked. In crystalline ZnO, each method makes the vacancy deep, with no stable +1 charge, as is observed. Its filled level's depth there was 32% (1.0 eV) less than its absorption peak's energy in HSE06, which misses our bar of 0.8 eV, and 9 to 11% less in DD-PBE0 and HISS. With no bar set, 53 neutral vacancies' filled levels in amorphous InGaZnO₄ were compared with the mean optical depths of states in two sorts of transistor, which were put down to vacancies only by comparison with DFT. On average HSE06's were 17 and 31% too shallow, DD-PBE0's 36 and 13% too deep, and HISS's within 15%. HSE06's gap of amorphous InGaZnO₄ is 21% under measured ones, and DD-PBE0's and HISS's are 8 to 9% over.", "cell": {"name": "cell 6", "atoms": "In24 Ga24 Zn24 O96", "side_Å": 12.9, "film's_density_g/cm³": 5.88, "defects_per_cm³": "5e+20"}, "table_in_r²SCAN": {"columns": "the O that was taken out and its metals; after a plain relaxation, the O whose place is vacant, the furthest move of an atom in Å and the energy; and the energy of the lowest minimum that was found with the first O's place vacant. Energies are in eV, over the table's lowest.", "rows": ["72 InGaZn2 96 2.4 0.91 2.05", "73 In3 73 0.8 1.39 1.39", "74 InGaZn2 74 1.1 1.06 0.91", "75 InGa2 75 0.9 1.17 0.95", "76 InZn3 76 0.6 1.55 1.09", "77 In2GaZn 77 0.8 1.77 1.77", "78 InZn3 78 0.8 1.43 1.43", "79 GaZn2 79 1.6 1.47 1.42", "80 In2GaZn 80 0.8 2.05 1.95", "81 In2Ga 81 1.2 1.35 1.29", "82 In3Ga 82 0.9 2.15 2.13", "83 InGaZn 83 1.3 2.41 2.41", "84 Ga2Zn 84 1.3 1.86 1.86", "85 Ga2Zn2 121 1.4 0.55 0.71", "86 In3Ga 86 0.9 2.00 2.00", "87 InGa2Zn 87 0.6 1.84 1.84", "88 In2Zn2 88 0.5 1.42 1.20", "89 Ga2Zn 89 0.9 1.83 1.73", "90 In3Ga 90 1.6 2.24 2.24", "91 InGaZn 91 0.9 1.96 1.89", "92 In2Zn 92 0.4 1.93 1.93", "93 InGaZn 93 1.1 1.81 1.81", "94 In2Zn2 94 0.7 1.19 1.19", "95 In2GaZn 95 0.8 0.91 0.71", "96 In2Ga2 96 1.2 0.64 0.48", "97 InGaZn 97 0.5 2.24 2.22", "98 Ga2Zn2 98 0.9 1.24 1.17", "99 InGaZn2 99 0.9 1.83 1.83", "100 In2Ga 100 0.9 2.82 2.77", "101 In3Ga 121 1.8 0.51 1.01", "102 InGaZn2 102 0.9 2.14 1.49", "103 InGa2 164 2.3 1.01 2.21", "104 In3 104 0.8 1.63 1.50", "105 In2Zn2 105 1.0 1.55 1.37", "106 In2Ga 106 0.9 2.36 2.36", "107 Ga2Zn 78 3.0 1.53 none", "108 In2Ga2 127 2.9 1.51 none", "109 In2GaZn 109 0.8 1.35 1.19", "110 In2GaZn 110 0.7 1.66 1.66", "111 In3Ga 111 0.6 2.09 1.93", "112 In3Zn 112 0.6 1.63 0.77", "113 InGa2 113 1.1 2.71 2.71", "114 InGaZn 114 0.7 2.30 1.69", "115 InGaZn 115 1.1 2.13 2.13", "116 InGa2 116 0.8 2.59 1.46", "117 InGaZn2 117 0.9 1.18 0.85", "118 InGaZn 118 1.4 1.04 1.04", "119 Ga2Zn2 119 1.1 1.08 0.95", "120 In2Ga 120 0.7 0.75 0.46", "121 InGa2 121 0.9 0.51 0.44", "122 InGa2 121 3.0 0.80 3.83", "123 In2Ga 159 1.7 0.85 0.57", "124 InGa2Zn 157 2.6 1.49 none", "125 In2Zn 125 0.5 1.53 1.13", "126 InGaZn2 96 1.7 0.64 none", "127 InGaZn 127 0.9 1.51 1.49", "128 In2GaZn 128 0.9 1.74 1.39", "129 InGaZn2 129 0.8 1.47 1.47", "130 Ga3 130 1.1 1.75 1.75", "131 InZn3 131 0.7 1.27 0.94", "132 Ga2Zn 132 1.0 1.30 1.30", "133 InGaZn 133 1.1 2.91 2.39", "134 InGaZn 134 0.9 1.78 1.78", "135 InZn3 135 1.4 1.58 1.58", "136 In2GaZn 121 2.1 0.80 1.04", "137 InGa2 137 1.1 2.65 2.65", "138 In2GaZn 138 0.8 1.41 1.32", "139 Ga2Zn 139 0.5 2.54 2.54", "140 In2Ga2 140 1.0 1.95 1.95", "141 In2Ga 141 0.6 0.93 0.69", "142 InGaZn2 142 0.8 1.69 1.52", "143 In3Zn 143 0.6 1.40 0.35", "144 InGaZn 144 1.0 1.32 0.62", "145 In3Zn 145 0.4 1.02 0.48", "146 In2Ga 146 1.2 0.24 0.00", "147 InGaZn2 147 0.9 2.22 1.87", "148 InGaZn 148 0.6 3.52 3.24", "149 Ga2Zn 149 0.9 2.48 2.48", "150 InGa2 150 0.9 2.37 1.85", "151 InGaZn2 151 0.6 1.89 1.89", "152 GaZn3 152 1.2 1.52 1.52", "153 In2Zn 153 1.2 1.38 1.11", "154 InGaZn 154 0.8 1.18 1.14", "155 InZn3 155 0.9 1.28 1.28", "156 Ga2Zn 156 1.2 1.85 1.85", "157 Ga2Zn 157 0.7 1.99 1.49", "158 In2Zn2 158 1.6 1.05 1.05", "159 GaZn2 159 1.5 0.85 0.85", "160 In2GaZn 160 0.8 2.13 1.72", "161 InZn3 161 1.4 2.90 1.99", "162 In2Ga 162 1.0 1.66 1.42", "163 In2Zn 163 0.7 2.11 1.52", "164 GaZn3 164 0.7 0.77 0.67", "165 In4 165 0.9 1.90 1.90", "166 InGaZn 166 0.7 2.63 2.18", "167 In2Ga2 167 0.9 2.02 2.02"], "after_a_plain_relaxation": {"mean_eV": 1.63, "standard_deviation_eV": 0.62, "mean_by_metals_eV": {"Ga2Zn2": "0.95 at 3 sites", "In2Zn2": "1.30 at 4 sites", "In3Zn": "1.35 at 3 sites", "In2Ga": "1.37 at 8 sites", "InGaZn2": "1.50 at 10 sites", "In2Ga2": "1.53 at 4 sites", "In2GaZn": "1.54 at 9 sites", "InZn3": "1.67 at 6 sites", "InGa2": "1.73 at 8 sites", "In2Zn": "1.74 at 4 sites", "In3Ga": "1.80 at 5 sites", "Ga2Zn": "1.92 at 8 sites", "InGaZn": "2.05 at 14 sites"}}}, "cell's_gap_eV": {"r²SCAN": 1.44, "HSE06": 2.57, "DD-PBE0": 3.51, "HISS": 3.5, "HSE06, relaxed": 2.64}, "lowest_at_charge_+2": [{"site": "O 146 (In2Ga)", "its_metals_in_the_perfect_film_(and_how_many_O_each_has)": "Ga at 1.86 Å (4 O), In at 2.24 Å (6 O), In at 2.31 Å (7 O)", "film's_change": {"furthest_move": "Zn by 1.50 Å", "move_over_0.5_Å": "2 Zn, 6 O and 3 In", "bonds_broken": "4 In–O, 2 Ga–O and 5 Zn–O", "bonds_made": "2 In–O, 2 Ga–O and 3 Zn–O"}, "atoms_within_3.5_Å_xyz": "O 0.43 -0.78 -1.11; O -0.05 -0.25 1.73; In 1.68 -0.76 0.67; Ga -1.71 0.44 1.05; O 2.20 1.08 -0.43; Ga 1.24 0.56 -2.13; In -1.43 -1.67 -1.39; O -2.61 -0.94 0.24; O -2.27 1.81 -0.08; Ga 1.90 2.54 0.70; O 0.22 3.22 0.52; O 0.22 2.01 -2.59; O -0.81 -2.99 1.30", "formation_energy_eV": {"r²SCAN": 1.99, "HSE06": 2.14, "DD-PBE0": 2.96, "HISS": 3.03, "HSE06, relaxed": 2.2}}, {"site": "O 146 (In2Ga)", "its_metals_in_the_perfect_film_(and_how_many_O_each_has)": "Ga at 1.86 Å (4 O), In at 2.24 Å (6 O), In at 2.31 Å (7 O)", "film's_change": {"furthest_move": "O by 1.40 Å", "move_over_0.5_Å": "7 O and 2 Zn", "bonds_broken": "2 In–O, 2 Ga–O and 3 Zn–O", "bonds_made": "2 In–O, 2 Ga–O and 3 Zn–O"}, "atoms_within_3.5_Å_xyz": "O 0.57 -0.83 -1.04; O -0.06 -0.27 1.79; In 1.74 -0.59 0.78; Ga -1.74 0.46 1.08; Ga 1.27 0.57 -2.07; O 2.23 1.17 -0.40; In -1.16 -2.08 -1.23; O -2.60 -0.89 0.20; O -2.30 1.87 -0.01; O 0.18 1.95 -2.54; O -0.85 -2.93 1.08; Ga 1.89 2.65 0.69; O 0.24 3.35 0.43; O -2.15 -0.53 -2.60", "formation_energy_eV": {"r²SCAN": 2.15, "HSE06": 2.4, "DD-PBE0": 3.23, "HISS": 3.4, "HSE06, relaxed": 2.44}}], "lowest_at_charge_0,_from_216_starts": [{"site": "O 76 (InZn3)", "trapped_electrons": {"of_the_highest_filled_level": "Zn with 3 O has 15% (and gains 0.44 e), Zn with 4 O has 12% (and gains 0.31 e), In with 3 O has 12% (and gains 0.49 e)", "closest_of_those_metals": "Zn–Zn at 2.49 Å, against 3.03 in the perfect film"}, "film's_change": {"furthest_move": "In by 0.77 Å", "move_over_0.5_Å": "1 In and 1 Zn", "bonds_broken": "1 In–O and 1 Ga–O", "bonds_made": "2 Zn–O"}, "atoms_within_3.5_Å_xyz": "In 0.35 0.99 -0.91; Zn -1.36 0.08 0.84; Zn 0.98 -0.64 1.25; O 1.16 -2.08 -0.35; O 1.29 -0.35 -2.23; Zn -0.04 -1.83 -1.96; O -1.22 1.19 -2.29; O -1.94 2.09 0.39; O -2.95 -0.47 -0.15; O 1.15 2.79 -0.23; O 2.77 0.42 1.24; O -1.92 0.48 2.65; O 0.66 -2.45 2.33; O 1.14 0.05 3.28; Zn -0.50 3.36 0.83", "formation_energy_eV": {"r²SCAN": 2.88, "HSE06": 2.71, "DD-PBE0": 2.75, "HISS": 3.06, "HSE06, relaxed": 2.7}}, {"site": "O 79 (GaZn2)", "trapped_electrons": {"of_the_highest_filled_level": "Ga with 3 O has 24% (and gains 0.76 e), Zn with 3 O has 21% (and gains 0.41 e)", "closest_of_those_metals": "Ga–Zn at 2.46 Å, against 3.35 in the perfect film"}, "film's_change": {"furthest_move": "Zn by 1.75 Å", "move_over_0.5_Å": "2 Zn and 4 O", "bonds_broken": "1 In–O and 4 Zn–O", "bonds_made": "4 Zn–O"}, "atoms_within_3.5_Å_xyz": "Zn 0.17 0.23 1.21; Ga 1.48 -0.70 -0.65; O -0.68 2.03 1.45; O -0.69 -0.28 2.86; O -1.99 -2.19 0.09; O 1.60 -2.60 -0.25; O 1.85 1.12 2.34; O -1.97 -1.08 -2.26; Ga -3.04 -0.80 -0.68; O -3.15 0.14 0.88; O 2.06 -0.81 -2.42; O 3.29 0.17 -0.31; Zn -2.59 1.89 0.98", "formation_energy_eV": {"r²SCAN": 3.08, "HSE06": 2.77, "DD-PBE0": 2.77, "HISS": 2.86, "HSE06, relaxed": 2.77}}], "level_(+2/0)_from_the_conduction_edge_eV": {"r²SCAN": 0.44, "HSE06": 0.28, "DD-PBE0": -0.1, "HISS": -0.08, "HSE06, relaxed": 0.25}, "methods_agree_on_its_sign": false, "notes": ["The defect was undone at 68 minima of charge +2, and the film gained under 0.05 eV at each."], "run_times": ["rough r²SCAN relaxations of a search, in our DFT code, 119 runs (167 atoms): 71 to 2,644 s each on 4 vCPUs (AMD EPYC, Intel Xeon).", "relaxations with a learned potential, and not DFT, 2 runs (167 atoms): 102 to 103 s each on one shared H100.", "anneals by molecular dynamics, and relaxations with a learned potential, and not DFT, 2 runs (167 atoms): 148 to 270 s each on one shared H100.", "r²SCAN single points at the search's sites, with the search for lower states, in our DFT code, 7 runs (167 atoms): 20 to 103 s each on one H200.", "r²SCAN relaxation and single point, in our DFT code, 3 runs (167 to 168 atoms): 198 to 229 s each on 8 vCPUs (AMD EPYC).", "single points in HSE06, DD-PBE0, HISS, with the search for lower states, in our DFT code, 5 runs (167 atoms): 42 to 58 s each on one H100.", "HSE06 relaxation and single point, in our DFT code, 2 runs (167 atoms): 23 to 24 s each on one H100.", "single points in HSE06, DD-PBE0, HISS, with the search for lower states, in our DFT code (168 atoms): 43 s on one H200.", "HSE06 relaxation and single point, in our DFT code (168 atoms): 27 s on one H200.", "rough r²SCAN relaxations of a search, in our DFT code (168 atoms): 52 s on 8 vCPUs (AMD EPYC).", "single points in r²SCAN, HSE06, DD-PBE0, HISS, with the search for lower states, in our DFT code (168 atoms): 142 s on one H200.", "single points in HSE06, with the search for lower states, in our DFT code (168 atoms): 34 s on one H200.", "r²SCAN relaxation and single point, in our DFT code, 4 runs (167 atoms): 12 to 16 s each on one H200.", "single points in HSE06, DD-PBE0, HISS, with the search for lower states, in our DFT code, 9 runs (167 atoms): 755 to 1,970 s each on 16 vCPUs (AMD EPYC, Intel Xeon).", "HSE06 relaxation and single point, in our DFT code, 4 runs (167 atoms): 397 to 644 s each on 16 vCPUs (AMD EPYC, Intel Xeon).", "the whole cell's rough r²SCAN force constants, by finite differences, in our DFT code, 9 runs (167 atoms): 105 to 146 s each on one H200.", "r²SCAN saddle search and single point, in our DFT code, 5 runs (167 atoms): 12 to 14 s each on one H200.", "HSE06 saddle search and single point, in our DFT code, 5 runs (167 atoms): 602 to 1,655 s each on 16 vCPUs (AMD EPYC).", "r²SCAN saddle search and single point, in our DFT code, 3 runs (167 atoms): 195 to 318 s each on 8 vCPUs (AMD EPYC, Intel Xeon).", "HSE06 saddle search and single point, in our DFT code, 3 runs (167 atoms): 28 to 33 s each on one H100.", "the whole cell's rough r²SCAN force constants, by finite differences, in our DFT code (167 atoms): 133 s on one H100.", "the whole cell's rough r²SCAN force constants, by finite differences, in our DFT code, 2 runs (167 atoms): 8,635 to 21,061 s each on 4 vCPUs (AMD EPYC, Intel Xeon).", "the molecule O₂ in each method, in our DFT code (2 atoms): 256 s on 8 vCPUs (AMD EPYC)."]}